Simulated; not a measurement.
{"formula": "Na3Cr3GeSe8", "space_group": "R-3m", "property": "altermagnetism and spin splitting", "method": {"name": "r²SCAN", "program": "dft", "known_error": "Its classing of a given order agreed with a second analysis for all 137 antiferromagnets in our tests, so it is as sure as the calculated order and structure."}, "notes": ["These values belong to the calculated collinear order, which may well not be the real one, and another order would have others.", "The remaining notes are on the crystal's structure and ground state.", "r²SCAN can choose the wrong magnetic order, or give one to a crystal that really has none."], "caution": "The crystal's structure or ground state is in some doubt; see the notes after the results.", "values": {"is_altermagnet": false, "largest_spin_moment_within_a_sphere_μB": 2.88}, "structure": {"cell": {"a": 7.415, "c": 20.76}, "sites": [["Na", "9d", 0.5, 0, 0.5], ["Cr", "9e", 0.5, 0, 0], ["Ge", "3a", 0, 0, 0], ["Se", "6c", 0, 0, 0.2658], ["Se", "18h", 0.1651, 0.8349, 0.5993]], "relaxed_in": "r²SCAN", "starting_structure": "a calculated one from the Alexandria database"}, "ground_state": {"method": "r²SCAN", "program": "dft", "energy_above_hull_meV_per_atom": 16, "magnetic_order": "antiferromagnetic"}, "notes_on_the_results": {"notes": ["In the calculated order, spins are opposed in 1/3 of the Cr–Cr pairs at 3.71 Å. The real crystal's pattern can be another.", "It isn't an altermagnet, since a translation takes one spin's atoms to the other's, which makes the two spins' bands the same at every k-point. None of the orders that were searched is one.", "The remaining notes are on the crystal's structure and ground state.", "In its magnetic order, a distortion strains the crystal by up to 0.3% and shifts atoms by up to 0.02 Å, which is averaged out in the structure that is given.", "Without a U, the gap in r²SCAN of a compound with moments on an open d shell can be several times too narrow."]}}